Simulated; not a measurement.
{"formula": "ZrW2", "space_group": "Fd-3m", "property": "relaxed structure and formation energy", "method": {"name": "r²SCAN", "program": "our DFT code", "known_error": "On alloys and other crystals with few anions or none in our tests, it missed measured formation enthalpies by 0.05 eV per atom and volumes by 1.5% on average."}, "notes": ["A learned potential took the relaxation's first steps, and DFT finished it. No distortion of lower symmetry was looked for, except any that an order of spins or orbitals brings, so the crystal may be unstable against one.", "The values with spin–orbit coupling rest on a further run, with no atom moved. All the others leave it out. In our tests on six compounds, our DFT code and VASP differed by 0.01 eV per atom on average in the coupling's effect on the formation energy.", "The hull is built from a list of measured and predicted phases of these elements, in the same method. Most of those were relaxed by a learned potential and then loosely by DFT, which in a few left the potential's cell as it was.", "In our tests the cohesive energies of 22 transition metals missed by 0.4 eV per atom on average, and a compound carries its elements' errors in proportion.", "The states at the Fermi level are averaged over about 0.1 eV.", "The formation energy is relative to ω-Zr (lower in r²SCAN than its usual form) and bcc W."], "caution": "Some of these results are doubtful; see the notes after them.", "values": {"formation_energy_eV_per_atom": -0.135, "energy_above_hull_meV_per_atom": 0, "cohesive_energy_eV_per_atom": 7.34, "band_gap_eV": 0.0, "states_at_fermi_level_per_eV_per_atom": 0.39, "unenhanced_sommerfeld_coefficient_mJ_per_K2_per_mol_of_atoms": 0.91, "density_g_per_cm3": 13.71, "volume_Å3_per_atom": 18.52, "magnetic_order": "none", "formation_energy_with_spin_orbit_eV_per_atom": -0.119, "band_gap_with_spin_orbit_eV": 0.0, "states_at_fermi_level_with_spin_orbit_per_eV_per_atom": 0.42, "dimensions_of_bonding": 3, "is_polar": false, "nearest_neighbours_Å": {"W–W": 2.7, "Zr–W": 3.16}, "neighbours": {"Zr": "12 W at 3.16 Å and 4 Zr at 3.30 Å", "W": "6 W at 2.70 Å and 6 Zr at 3.16 Å [icosahedron]"}, "lowest_mixture_of_other_formulas": [{"formula": "W", "share_of_atoms": 0.667}, {"formula": "Zr", "share_of_atoms": 0.333}], "energy_above_that_mixture_meV_per_atom": -135}, "measured": ["Measured at an unlisted temperature: a = 7.610 Å (Inorganic Materials (USSR) 3, 1390, 1967; COD 1540828). The relaxed volume is 0.9% larger.", "Measured: band gap 0 eV (a metal, no gap).", "Measured: density 14.31 g/cm³ (Cu2Mg type).", "Measured: volume 18.36 Å³/atom (diffraction).", "Measured: volume 18.51 Å³/atom (diffraction)."], "structure": {"origin_choice": 2, "cell": {"a": 7.632}, "sites": [["Zr", "8a", 0.125, 0.125, 0.125], ["W", "16d", 0.5, 0.5, 0.5]], "relaxed_in": "r²SCAN", "before_relaxation": {"source": "a measured one from the Crystallography Open Database", "space_group": "Fd-3m", "origin_choice": 2, "cell": {"a": 7.61}, "sites": [["Zr", "8a", 0.125, 0.125, 0.125], ["W", "16d", 0.5, 0.5, 0.5]]}}, "notes_on_the_results": {"notes": ["Learned potentials relaxed some other structures of this formula and put them higher, and DFT didn't calculate them, so one may still be lower. The nearest is in space group P6_3/mmc, and is estimated to lie about 15 meV per atom higher.", "The relaxed crystal is itself among the listed phases, one from the Materials Project, and the Materials Project or the COD lists a sample in its space group.", "No lower state came from starting with parallel spins."]}, "run_times": {"relaxation_and_ground_state": ["Our DFT code, r²SCAN single point, 5 runs (6 atoms): from 1 s (7×7×7 k-mesh, light settings) to 7 s (7×7×7 k-mesh, spin-polarised, light settings) on 4 vCPUs (AMD EPYC), summing to 19 s.", "Our DFT code, r²SCAN relaxation (6 atoms, 7×7×7 k-mesh, 4 steps): 7 s on 4 vCPUs (AMD EPYC).", "Our DFT code, r²SCAN single point with band energies (6 atoms, 432 k-points, bands at 72 k-points): 4 s on 4 vCPUs (AMD EPYC).", "Our DFT code, r²SCAN single point with density of states (6 atoms, 6×6×6 k-mesh, 12×12×12 k-mesh for the density of states): 3 s on 4 vCPUs (AMD EPYC).", "Our DFT code, r²SCAN+SOC single point with density of states (6 atoms, 6×6×6 k-mesh, 12×12×12 k-mesh for the density of states): 9 s on 16 vCPUs (AMD EPYC).", "Together these used 4.6 vCPU-minutes."]}}